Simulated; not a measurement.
{"formula": "Na2TlGaF6", "space_group": "R3", "property": "relaxed structure and formation energy", "method": {"name": "r²SCAN", "program": "our DFT code", "known_error": "On oxides and halides in our tests, it missed measured formation enthalpies by 0.07 eV per atom and volumes by 1% on average. Its competing phases and elements may have used any of our builds. Put on one zero, their energies agreed within 0.13 meV per atom in nine of ten, but about one magnetic run in fifty ended in another state."}, "notes": ["A learned potential took the relaxation's first steps, and DFT finished it. No distortion of lower symmetry was looked for, except any that an order of spins or orbitals brings, so the crystal may be unstable against one.", "The values with spin–orbit coupling rest on a further run, with no atom moved. All the others leave it out. In our tests on six compounds, our DFT code and VASP differed by 0.01 eV per atom on average in the coupling's effect on the formation energy.", "The hull is built from a list of measured and predicted phases of these elements, in the same method. Most of those were relaxed by a learned potential and then loosely by DFT, which in a few left the potential's cell as it was.", "Without spin–orbit coupling, which lowers free atoms of Tl, Pb, Bi and Po, the cohesive energy is too high.", "A label such as Na1 counts that element's sites, in the structure's order.", "The formation energy is relative to bcc Na, hcp Tl, α-Ga and F₂ molecules.", "Without spin–orbit coupling, the gap in r²SCAN of a halide of Tl or Pb is typically about 10% too narrow.", "With spin–orbit coupling a gap in r²SCAN is usually too narrow, so it needn't be nearer the real one than the gap without."], "structure": {"cell": {"a": 5.717, "c": 15.717}, "sites": [["Na", "3a", 0, 0, 0], ["Na", "3a", 0, 0, 0.4749], ["Tl", "3a", 0, 0, 0.2094], ["Ga", "3a", 0, 0, 0.6741], ["F", "9b", 0.046, 0.6017, 0.2635], ["F", "9b", 0.0643, 0.3726, 0.403]], "relaxed_in": "r²SCAN", "before_relaxation": {"source": "a calculated one from the Alexandria database", "space_group": "R3", "cell": {"a": 5.846, "c": 15.97}, "sites": [["Na", "3a", 0, 0, 0], ["Na", "3a", 0, 0, 0.4781], ["Tl", "3a", 0, 0, 0.2102], ["Ga", "3a", 0, 0, 0.6801], ["F", "9b", 0.0511, 0.6142, 0.2694], ["F", "9b", 0.0612, 0.378, 0.4092]]}}, "values": {"formation_energy_eV_per_atom": -2.762, "energy_above_hull_meV_per_atom": 60, "cohesive_energy_eV_per_atom": 4.0, "band_gap_eV": 5.01, "gap_is_direct": false, "least_direct_gap_eV": 5.21, "density_g_per_cm3": 4.86, "volume_Å3_per_atom": 14.83, "magnetic_order": "none", "formation_energy_with_spin_orbit_eV_per_atom": -2.743, "band_gap_with_spin_orbit_eV": 4.82, "least_direct_gap_with_spin_orbit_eV": 5.02, "dimensions_of_bonding": 3, "is_polar": true, "nearest_neighbours_Å": {"Ga–F": 1.89, "Na–F": 2.22, "Tl–F": 2.56}, "neighbours": {"Na1": "6 F (3 at 2.22 and 3 at 2.43 Å)", "Na2": "6 F (3 at 2.27 and 3 at 2.43 Å)", "Tl": "3 F at 2.56 Å [TlF₃ trigonal pyramid]", "Ga": "6 F (3 at 1.89 and 3 at 1.92 Å) [GaF₆ octahedron, angles 84 to 96°]", "F1": "1 Ga at 1.92 Å, 2 Na at 2.22 and 2.43 Å and 1 Tl at 2.56 Å", "F2": "1 Ga at 1.89 Å and 2 Na at 2.27 and 2.43 Å"}, "shortest_distances_of_other_pairs_Å": {"Na–Ga": 3.13, "Na–Tl": 3.29, "Tl–Ga": 3.89, "Na–Na": 3.98}, "lowest_mixture_of_other_formulas": [{"formula": "Na3GaF6", "space_group": "P2_1/c", "share_of_atoms": 0.5, "formation_energy_eV_per_atom": -3.024, "structure_is_by_analogy": true}, {"formula": "NaTl2GaF6", "space_group": "Fm-3m", "share_of_atoms": 0.5, "formation_energy_eV_per_atom": -2.619, "structure_is_from": "the Materials Project"}], "energy_above_that_mixture_meV_per_atom": 60}, "notes_on_the_results": {"notes": ["Through its 6 F, Na1 shares edges with 3 Ga, and corners with 6 Na (Na–F–Na 116 to 148°) and 3 Tl. Through its 6 F, Na2 shares a face with 1 Ga, and corners with 6 Na (Na–F–Na 116 to 148°), 3 Tl and 3 Ga. Through its 3 F, Tl shares corners with 6 Na and 3 Ga. Through its 6 F, Ga shares a face with 1 Na, edges with 3 Na, and corners with 3 Na and 3 Tl.", "Another structure of this formula, one from the Materials Project in space group Fm-3m, lies 204 meV per atom above the crystal.", "No moments survive from a start with parallel spins.", "The band gap is indirect, from a point near k = (0.26, 0.28, 1.44) to the zone-boundary point k = (0, 0, 1.5). The least direct gap lies at the zone-boundary point k = (0, 0, 1.5). Here k is in the reciprocal axes of the conventional cell."]}, "run_times": {"relaxation_and_ground_state": ["The learned potential PET-MAD, first guess at the structure, which DFT may not use (10 atoms): 8 s on 4 vCPUs (AMD EPYC).", "Our DFT code, r²SCAN single point, 3 runs (10 atoms): from 7 s (50 k-points) to 29 s (320 k-points) on 4 vCPUs (Intel Xeon), summing to 48 s.", "Our DFT code, r²SCAN relaxation (10 atoms, 4×4×4 k-mesh, 5 steps): 13 s on 4 vCPUs (Intel Xeon).", "Our DFT code, r²SCAN single point with band energies, 3 runs (10 atoms, 4×4×4 k-mesh): from 11 s (bands at 26 k-points) to 17 s (bands at 82 k-points) on 4 vCPUs (Intel Xeon), summing to 39 s.", "Our DFT code, r²SCAN+SOC single point with band energies, 2 runs (10 atoms, 50 k-points): 10 s (bands at 11 k-points) and 14 s (with a search for the band edges over many further k-points) on 16 vCPUs (Intel Xeon).", "Together these used 14 vCPU-minutes."]}}